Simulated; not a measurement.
{"formula": "Bi2O3", "space_group": "P2_1/c", "property": "large polarons", "method": {"name": "r²SCAN, by Fröhlich's model and Feynman's solution of it, from the band masses, the Born charges and the vibrations at Γ", "program": "dft", "known_error": "In our tests on six simple semiconductors and halides, the electrons' coupling lay within 20% of the value that follows from measurements in five (listed by Devreese, arXiv:cond-mat/0004497) and was half of it in CuCl (whose measured phonon we took from memory), and holes, edges of d or f bands and compounds of Pb, Bi or Po weren't tested."}, "notes": ["Spin–orbit coupling is left out. Where an edge is made of the levels of Bi, other than s levels, it can change that carrier's mass severalfold, and the other values change with the mass.", "Masses are in electron masses, at the polar phonons' energy from each band edge, and α is the Fröhlich coupling. The model leaves out short-range forces, which can trap a carrier whatever its α.", "Here k is in the reciprocal vectors of the cell that is given.", "The remaining notes are on the crystal's structure and ground state.", "With spin–orbit coupling a gap in r²SCAN is usually too narrow, so it needn't be nearer the real one than the gap without."], "caution": "The crystal's structure or ground state is in some doubt; see the notes after the results.", "structure": {"cell": {"a": 9.309, "b": 7.342, "c": 10.114, "beta": 102.54}, "sites": [["Bi", "4e", 0.073, 0.1275, 0.1643], ["Bi", "4e", 0.2103, 0.5943, 0.0732], ["Bi", "4e", 0.2909, 0.1152, 0.9335], ["Bi", "4e", 0.4149, 0.5958, 0.8189], ["O", "4e", 0.0712, 0.1324, 0.825], ["O", "4e", 0.2163, 0.5614, 0.5748], ["O", "4e", 0.2217, 0.0466, 0.3434], ["O", "4e", 0.2683, 0.1966, 0.6136], ["O", "4e", 0.3068, 0.6419, 0.2838], ["O", "4e", 0.4187, 0.6481, 0.0304]], "relaxed_in": "r²SCAN", "starting_structure": "a calculated one from the Materials Project"}, "values": {"electron_frohlich_coupling": 2.86, "electron_polaron_binding_meV": 134, "electron_polaron_mass_m_e": 2.2, "hole_frohlich_coupling": 3.82, "hole_polaron_binding_meV": 181, "hole_polaron_mass_m_e": 5.2, "mean_longitudinal_polar_phonon_meV": 45}, "ground_state": {"method": "r²SCAN", "program": "dft", "energy_above_hull_meV_per_atom": 10, "magnetic_order": "none"}, "notes_on_the_results": {"notes": ["ε∞ is 5.71 and ε₀ is 46.8, and 1/ε∞ − 1/ε₀, as a mean over directions, is 0.151. The longitudinal polar modes that screen most lie between 17 and 74 meV. One mean stands for them only roughly.", "Electrons, at a point near k = (0.5, 0, −0.28): the conductivity mass is 1.2, and α uses ⟨√m⟩² = 1.1. Summed over the polar modes, α is 2.86, and with a mean phonon of 45 meV the length √(ħ/2mω) is 8.9 Å. The polaron is bound by 134 meV, and its mass is 2.2.", "Holes, at a point near k = (0.47, 0.22, 0.04): the conductivity mass is 2.1, and α uses ⟨√m⟩² = 1.9. Summed over the polar modes, α is 3.82, and with a mean phonon of 45 meV the length √(ħ/2mω) is 6.7 Å. The polaron is bound by 181 meV, and its mass is 5.2.", "Each band within 0.12 eV of an edge is calculated out to 0.4 Å⁻¹ from it, and interpolated smoothly between the calculated directions. The conductivity mass is from the carriers' mean squared speed in those bands, by Boltzmann's weights. Their kT is set to two fifths of the phonons' energy, so that a parabolic band's current would be carried at that energy.", "For the coupling and the range of masses, a band is taken as a parabola in each direction, which understates α and the polaron's mass where it flattens further out. Where it doesn't reach the phonons' energy, the parabola is fitted where it comes nearest to that, and is rough. In the coupling, a split-off band counts by its Boltzmann factor at 300 K, or is left out if it's over 0.04 eV away and flat in some direction. A polaron's mass is the conductivity mass times the factor that Feynman's whole solution gives for the ellipsoid that best fits its band.", "The remaining notes are on the crystal's structure and ground state.", "The crystal lies 10 meV per atom above another structure of this formula, a measured one (COD 1526458) in space group P2_1/c too but with its atoms arranged differently.", "The ground state's band edges weren't searched for again with spin–orbit coupling, so its gap with that may be too wide.", "Without spin–orbit coupling, a wide gap in r²SCAN of an oxide of Bi is typically within about 10% of the measured edge of absorption."]}, "run_times": {"this_property": ["r²SCAN DFPT Γ-point phonons, permittivity and Born charges with their ground state (40 atoms, 24 k-points, further k-points of its own for the field's response): 4.1 min on 16 vCPUs (AMD EPYC).", "r²SCAN DFPT Γ-point phonons with their ground state (40 atoms, 90 k-points): 15 min on 16 vCPUs (AMD EPYC).", "r²SCAN single point with band energies, 4 runs (40 atoms, 18 k-points): from 5 s (bands at 1 k-point) to 2.1 min (bands at 197 k-points) on 16 vCPUs, summing to 3.6 min.", "Together these used 6.1 vCPU-hours."]}}